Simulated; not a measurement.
{"formula": "PbBiO(PO4)", "space_group": "P-1", "property": "point defect", "of": {"defect": "O vacancy", "site": ["O", "2i", 0.2604, 0.9941, 0.9619]}, "method": {"name": "r²SCAN supercell at one k-point, searched from several starting structures in PBEsol, corrected for its size, and set against HSE06's band edges", "program": "VASP 6.6.1, with our DFT code for the band edges and the permittivity, and pydefect 0.10.1 for the correction", "known_error": "Seven anion vacancies' levels were 0.6 eV from measured ones on average; formation energies were 0.5 eV off for Schottky and Frenkel pairs, nearly all in halides, and a like calculation of neutral oxygen vacancies was 0.8 eV off."}, "notes": ["The band edges are HSE06's, by our DFT code, 4.7 eV apart. Aligned by the mean electrostatic potential, HSE06's valence-band top lies 0.54 eV below r²SCAN's, and its conduction-band bottom 0.23 eV above r²SCAN's, whose gap is 3.89 eV with the supercell's settings. These values leave out spin–orbit coupling, which narrows the ground state's gap by 0.31 eV. Unless it is said below, a deep level stays put while those edges move, so its depth changes by that edge's shift.", "Only the nearest neighbours are listed, so longer bonds may be left out.", "The remaining notes are on the crystal's structure and ground state.", "With spin–orbit coupling a gap in r²SCAN is usually too narrow, so it needn't be nearer the real one than the gap without."], "caution": "Some of these results are doubtful; see the notes after them.", "structure": {"cell": {"a": 5.894, "b": 6.939, "c": 6.992, "alpha": 106.97, "beta": 108.67, "gamma": 102.01}, "sites": [["Pb", "2i", 0.1634, 0.1181, 0.3257], ["Bi", "2i", 0.3863, 0.7293, 0.9464], ["P", "2i", 0.186, 0.6581, 0.3615], ["O", "2i", 0.0211, 0.2384, 0.6394], ["O", "2i", 0.0619, 0.42, 0.2024], ["O", "2i", 0.2604, 0.9941, 0.9619], ["O", "2i", 0.3414, 0.6695, 0.5912], ["O", "2i", 0.3737, 0.781, 0.2907]], "relaxed_in": "r²SCAN", "starting_structure": "a calculated one from the Materials Project"}, "values": {"stable_charges": null, "transition_levels": null, "formation_energy_with_fermi_level_at_valence_band_top_eV": null, "formation_energy_with_fermi_level_in_mid_gap_eV": null}, "ground_state": {"method": "r²SCAN", "program": "our DFT code", "energy_above_hull_meV_per_atom": 0, "magnetic_order": "none"}, "notes_on_the_results": {"notes": ["Charges from +2 to −4 were calculated, in a supercell of 64 atoms whose images lie 10.0 Å apart. There, at one mean-value k-point, away from Γ, VASP relaxed 21 defect structures with PBEsol, and then, with r²SCAN, the best at each charge that the defect held. A relaxation stops, often at its first step in the second functional, once it is predicted to gain under 4 meV more in the first or 8 meV in the second, and that gain is counted. One that runs out of steps may have up to 50 meV left. The size correction (after Kumagai and Oba) uses a static permittivity of 16 to 26 by axis. Of three sites it is on the one that is lowest at a charge of +2, by 0.70 and 1.87 eV in PBEsol. Its other charges were started only there, and on another site its levels may differ. Of the five sites that O has, only three were calculated.", "The defect's levels aren't settled, since at a charge of −4 the whole cell rearranged. Started from the same rearrangement, the perfect supercell gains nothing that matters in PBEsol, so the rearrangement is the defect's own, and reaches too far for this cell.", "The study goes on without counting those runs of the defect, so none of the numbers below is settled. That leaves no calculated state at a charge of −4, though one there may be stable. It may lie far lower, so any formation energy below may be far too high, and any charge beyond those that were calculated is a guess. As the Fermi level rises through the gap, the defect's charge goes from +2 to 0, then −2, then −3. (+2/0) lies 2.42 eV above the valence-band top and 2.25 eV below the conduction-band bottom. It takes more than one electron at once, but there the charge +1 lies 0.09 eV higher, so near that a negative U isn't shown. (0/−2) lies 3.87 eV above the valence-band top and 0.80 eV below the conduction-band bottom. It takes more than one electron at once, but there the charge −1 lies 0.02 eV higher, so near that a negative U isn't shown. (−2/−3) lies 3.99 eV above the valence-band top and 0.68 eV below the conduction-band bottom.", "At a charge of +2, its 2 nearest Bi (at first 2.11 to 2.28 Å away) move by 0.1 to 0.4 Å outwards, and its nearest Pb (at first 2.44 Å away) moves about 0.35 Å outwards. At a charge of 0, its 2 nearest Bi (at first 2.11 to 2.28 Å away) move about 0.1 Å inwards, and its nearest Pb (at first 2.44 Å away) moves about 0.1 Å outwards. At a charge of −2, its 2 nearest Bi (at first 2.11 to 2.28 Å away) move by up to 0.1 Å outwards and 0.1 Å inwards, and its nearest Pb (at first 2.44 Å away) moves about 0.7 Å inwards. At a charge of −3, with one unpaired electron and 66% of the atoms' spin on two Bi, one O atom nearby moves 1.1 Å away from the site, and then has 1 Bi at 2.15 Å and 2 Pb at 2.26 Å, while one other O atom moves 0.7 Å away from the site.", "Formation energy, not settled: 1.25 eV with the Fermi level in mid-gap (−3.41 eV at the valence-band top and −0.85 eV at the conduction-band bottom), under the conditions of growth that favour the defect most, with a chemical potential, counted from the element at 0 K, of −2.21 eV for O, in equilibrium with elemental Bi, solid PbBi₆O₄(PO₄)₄ from the Materials Project and solid Pb₃(PO₄)₂ from the Materials Project. Under the conditions that favour it least, it costs 1.11 eV more. Where the energy is below zero, the defect would form until it had moved the Fermi level.", "At a charge of +1 the defect can capture an electron from the conduction-band bottom, which frees 2.34 eV. Its luminescence isn't settled, since its levels aren't, so these numbers are only for information. The atoms then move, by 5.1 amu^½ Å in mass-weighted distance, and give 0.97 eV to phonons, so the emission peaks at 1.37 eV. Of that relaxation, 0.38 eV is the correction for the cell's size, mostly for the ions' polarisation beyond it. The motion and its forces are only those within the cell. By the forces that set off that motion, the phonons' mean energy is 44 meV, and so the Huang–Rhys factor is 22. That makes the band 0.48 eV wide at half its height in the cold, and 0.58 eV at 300 K. The two states' parabolas cross 0.48 eV up, which is the classical barrier to capture without light. Any error in HSE06's gap passes into these energies. This capture is at the level (+1/0), 2.33 eV above the valence-band top and 2.34 eV below the conduction-band bottom. That isn't among the levels above, since the state at a charge of +1 misses being stable by 0.09 eV where it comes nearest. In that state, with one unpaired electron and 64% of the atoms' spin on one Bi, its 2 nearest Bi (at first 2.11 to 2.28 Å away) move about 0.1 Å outwards, and its nearest Pb (at first 2.44 Å away) moves about 0.2 Å outwards.", "At a charge of −3 the defect has more electrons than its kind usually holds. The extra electrons may be trapped on the host's atoms beside it, and no run shows whether they would be lower if trapped far away.", "These further numbers aren't settled. A state at a charge of −4 isn't counted, since the whole cell rearranged. If it is counted, then by r²SCAN's own states, at +2, +1, 0, −1, −2, −3 and −4, (−2/−4) lies 0.77 eV below the conduction-band bottom.", "The remaining notes are on the crystal's structure and ground state.", "Without spin–orbit coupling, a wide gap in r²SCAN of an oxide of Bi is typically within about 10% of the measured edge of absorption."]}, "run_times": {"this_property": ["Our DFT code, r²SCAN single point (16 atoms, 48 k-points): 12 s on 4 vCPUs (AMD EPYC).", "Our DFT code, r²SCAN single point (16 atoms, 180 k-points): 13 s on 16 vCPUs (AMD EPYC).", "Our DFT code, HSE06 single point with band energies (16 atoms, 36 k-points, bands at 8 k-points): 2.6 min on 16 vCPUs (AMD EPYC).", "Our DFT code, r²SCAN single point with band energies (16 atoms, 100 k-points, bands at 4 k-points): 8 s on 16 vCPUs (AMD EPYC).", "Our DFT code, r²SCAN DFPT Γ-point phonons, permittivity and Born charges with their ground state (16 atoms, 48 k-points, further k-points of its own for the field's response): 1.7 min on 16 vCPUs (AMD EPYC).", "pydefect, finite-size charge corrections, 25 runs: 2 to 4 s each on 4 vCPUs, summing to 56 s.", "Its runs, timed or not, include those on the perfect crystal, and any on an element, but not those behind its hull of competing phases."]}}